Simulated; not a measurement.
{"formula": "KTl2TbBr6", "space_group": "R3", "property": "electric field gradients and quadrupole couplings", "method": {"name": "r²SCAN+rVV10", "program": "our DFT code", "known_error": "In our tests on 74 crystals, 83 quadrupole couplings of various elements lay typically 10% from the measured ones, and within 25% four times in five, though small ones can be far off."}, "notes": ["The gradients are for atoms at rest. Vzz is the tensor's principal value of largest size. A coupling is the size of eQVzz/h, for the isotope's tabulated quadrupole moment Q (Stone, IAEA, INDC(NDS)-0833, 2021). A site's number counts its element's sites in the structure's order.", "Spin–orbit coupling is left out, which can move the gradients at and beside Tl. In our tests it moved some heavy elements' by next to nothing, and Bi's in Bi₂Se₃ by over half.", "We haven't compared a gradient at Tl1 and Tl2 with measurement, so the known error doesn't cover it.", "Any hyperfine field from the 4f moments of Tb is left out.", "The remaining notes are on the crystal's structure and ground state.", "Tb is calculated as trivalent, with its 4f electrons held in the core, so their moment and levels are left out. Its PAW file is pslibrary's, regenerated with an added f projector that was set by agreement with VASP.", "The gap in r²SCAN+rVV10 is usually too narrow, but the 4f levels that are left out, above all Pr's and Tb's, can really lie inside a wide gap, and make the real one narrower still.", "With spin–orbit coupling a gap in r²SCAN+rVV10 is usually too narrow, so it needn't be nearer the real one than the gap without.", "The ground state's values with spin–orbit coupling are our DFT code's without it, plus the changes that VASP finds in r²SCAN, since our DFT code can't add it with our PAW files that hold 4f electrons in the core."], "caution": "Some of these results are doubtful; see the notes after them.", "structure": {"cell": {"a": 8.137, "c": 19.076}, "sites": [["K", "3a", 0, 0, 0], ["Tl", "3a", 0, 0, 0.2185], ["Tl", "3a", 0, 0, 0.733], ["Tb", "3a", 0, 0, 0.5103], ["Br", "9b", 0.022, 0.7403, 0.6018], ["Br", "9b", 0.076, 0.3505, 0.0999]], "relaxed_in": "r²SCAN+rVV10", "starting_structure": "a calculated one from the Alexandria database"}, "values": {"sites": {"K": {"Vzz_1e21_V_per_m2": 1.1, "asymmetry": 0.0, "isotope": "39K", "quadrupole_coupling_size_MHz": 1.61, "highest_NQR_line_MHz": 0.804}, "Tl1": {"Vzz_1e21_V_per_m2": 6.36, "asymmetry": 0.0}, "Tl2": {"Vzz_1e21_V_per_m2": 2.41, "asymmetry": 0.0}, "Tb": {"Vzz_1e21_V_per_m2": null}, "Br1": {"Vzz_1e21_V_per_m2": -5.36, "asymmetry": 0.96, "Vzz_axis": "at 90° to its shortest bond (to Tb)", "isotope": "79Br", "quadrupole_coupling_size_MHz": 40.0, "highest_NQR_line_MHz": 22.9}, "Br2": {"Vzz_1e21_V_per_m2": 6.31, "asymmetry": 0.62, "Vzz_axis": "towards a neighbouring Tb", "isotope": "79Br", "quadrupole_coupling_size_MHz": 47.1, "highest_NQR_line_MHz": 25.0}}}, "ground_state": {"method": "r²SCAN+rVV10", "program": "our DFT code", "energy_above_hull_meV_per_atom": 35, "magnetic_order_without_4f_moments": "none"}, "notes_on_the_results": {"notes": ["In 10²¹ V/m², Vzz comes out as +1.07 (asymmetry 0.00) at Tb. That isn't given as a value, since the 4f electrons are frozen as a round shell, which leaves out their own gradient.", "By Löwdin's projections, Br1's p orbital along the axis of Vzz holds 1.87 electrons, and the two across it 1.80 each on average; Br2's p orbital along the axis of Vzz holds 1.78 electrons, and the two across it 1.84 each on average. These counts move charge from anions to cations, so they compare only between sites with like neighbours, and to about 0.03 electron. In our tests an imbalance of under 0.2 electron followed the gradient poorly.", "Where the asymmetry is near 1, Vzz's sign and axis say little.", "The remaining notes are on the crystal's structure and ground state.", "The ground state's band edges weren't searched for again with spin–orbit coupling, so its gap with that may be too wide."]}, "run_times": {"this_property": ["Our DFT code, r²SCAN+rVV10 single point with electric field gradients (10 atoms, 5×5×5 k-mesh): 35 s on 4 vCPUs (Intel Xeon).", "Our DFT code, r²SCAN+rVV10 single point (10 atoms, 5×5×5 k-mesh): 59 s on 4 vCPUs (AMD EPYC).", "Together these used 6.3 vCPU-minutes."]}}